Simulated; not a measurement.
{"formula": "Ti3O3N2", "space_group": "Cmcm", "property": "point defect", "of": {"defect": "Tm on Ti's site", "site": ["Ti", "4c", 0, 0.1992, 0.25]}, "method": {"name": "HSE06 supercell at one k-point, with the atoms held where r²SCAN left them after a search in PBEsol, and corrected for its size, with the 4f electrons of Tm held in the core, as many as Tm³⁺ has", "program": "VASP 6.6.1, with our DFT code for the band gap and the permittivities, and pydefect 0.10.1 for the correction", "known_error": "This sort of defect wasn't checked systematically, but donors' levels deeper than 0.1 eV were 0.3 eV from measured ones on average, and anion vacancies' 0.5 eV; any level at which the 4f shell of Tm gains or loses an electron is missing, and so is any charge that needs one."}, "notes": ["Charges from +1 to −1 were calculated, in a supercell of 80 atoms whose images lie 9.7 Å apart. There, at one mean-value k-point, away from Γ, VASP relaxed nine defect structures with PBEsol, and then, with r²SCAN, the best at each charge that the defect held. A relaxation stops, often at its first step in the second functional, once it is predicted to gain under 4 meV more in the first or 8 meV in the second, and that gain is counted. One that runs out of steps may have up to 50 meV left. The size correction (after Kumagai and Oba) uses a static permittivity of 22 to 58 by axis. Of two sites it is on the one that is lowest at a charge of −1, by 0.39 eV in PBEsol. Its other charges were started only there, and on another site its levels may differ.", "The 4f electrons of Tm are held in the core, so any band edge, level or trapping that they would bring is left out.", "Only the nearest neighbours are listed, so longer bonds may be left out.", "A shallow level's depth isn't the hybrid's own, since the model takes its mass and permittivity from the study in r²SCAN. In such a compound of Ti, HSE06's gap may be too wide as well as too narrow, and the levels' depths err with it.", "The remaining notes are on the crystal's structure and ground state.", "The gap in r²SCAN is typically 20 to 30% too narrow, by our tests."], "caution": "Some of these results are doubtful; see the notes after them.", "structure": {"cell": {"a": 3.814, "b": 9.749, "c": 9.833}, "sites": [["Ti", "4c", 0, 0.1992, 0.25], ["Ti", "8f", 0, 0.1433, 0.5528], ["O", "4c", 0, 0.7511, 0.25], ["O", "8f", 0, 0.0449, 0.118], ["N", "8f", 0, 0.3071, 0.0772]], "relaxed_in": "r²SCAN", "starting_structure": "a calculated one from the Materials Project"}, "values": {"host_band_gap_eV": 2.73, "stable_charges": [0, -1], "transition_levels": [{"charges": "0/-1", "above_valence_band_eV": 0.0, "below_conduction_band_eV": 2.73, "kind": "shallow acceptor"}]}, "ground_state": {"method": "r²SCAN", "program": "our DFT code", "energy_above_hull_meV_per_atom": 14, "magnetic_order": "none"}, "notes_on_the_results": {"notes": ["VASP then ran HSE06 on two of the defect's structures and on the perfect cell, with the atoms held. Those are the states that were stable in r²SCAN or might become so, and the hybrid hasn't tested any other charge. The valence-band top is the perfect cell's highest level, moved by r²SCAN's step from its k-point to the true top, and the gap of 2.7 eV is HSE06's by our DFT code.", "As the Fermi level rises through the gap, the defect's charge goes from 0 to −1. (0/−1) is shallow: no deeper state of its hole was found, and a hydrogen-like model with a calculated band mass of 0.84 free-electron masses binds it by under 0.01 eV. No positive state was found to be stable in the gap.", "Counting from the valence-band top, the study from r²SCAN's energies, in the same gap, has (0/−1) shallow, under 0.01 eV from the valence-band top by a hydrogen-like model.", "At a charge of −1, it has 4 O at 2.09 to 2.14 Å and 2 N at 2.23 Å, where Ti had 4 O at 1.98 Å and 2 N at 2.00 Å.", "In HSE06 some of the charge is in a band at a charge of 0, so that state is left out.", "These further numbers aren't settled. A state at a charge of 0 isn't counted, since some of the charge is in a band. If it is counted, then by HSE06's own states, at 0 and −1, (0/−1) lies 0.01 eV above the valence-band top. The energy of so spread a hole depends on the cell. At its one k-point, the perfect crystal's highest filled level lies 0.21 eV below the valence-band top, and the hole gains up to 0.14 eV by exchange with itself.", "Another form of this crystal is 4 meV per atom lower, so this one may be unstable to a distortion that this supercell can't hold."]}, "run_times": {"this_property": ["Our DFT code, r²SCAN single point (16 atoms, 48 k-points): 15 s on 4 vCPUs (Intel Xeon).", "Our DFT code, HSE06 single point with band energies (16 atoms, 81 k-points, bands at 3 k-points): 98 s on 16 vCPUs (AMD EPYC).", "Our DFT code, r²SCAN single point with band energies (16 atoms, 108 k-points, bands at 4 k-points): 11 s on 4 vCPUs (AMD EPYC).", "Our DFT code, r²SCAN DFPT Γ-point phonons, permittivity and Born charges with their ground state (16 atoms, 80 k-points, further k-points of its own for the field's response): 36 s on 16 vCPUs (AMD EPYC).", "pydefect, finite-size charge corrections, 12 runs: 2 to 3 s each on 4 vCPUs, summing to 30 s.", "Its runs, timed or not, include those on the perfect crystal, and the semilocal search for the defect's structures."]}}